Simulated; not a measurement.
{"what": "Modifying a surface, as before an etch: OH replaced by Cl, on a rearranged form of amorphous InGaZnO₄ with OH", "coverage": "6 exchanges in the cell, which is 5.2 per nm²", "series": "The coverage changes, through 1, 2, 4, 6 and 8 in the cell.", "method": "Plane-wave PAW DFT in our DFT code, with a smooth cutoff centred on 570 eV, a Γ-centred 2×2 mesh, a dipole correction, and Gaussian smearing of 0.02 eV, extrapolated to zero. Slabs and gases were relaxed in r²SCAN+rVV10. RPBE, rev-vdW-DF2 and HSE06 are single points on the r²SCAN+rVV10 structures and lattice, and of those only rev-vdW-DF2 has dispersion. The cell keeps the untreated lattice, so a modified layer can be strained. Energies have no zero-point, thermal or spin–orbit terms, and none is a barrier. Each slab's energy had a search for lower electronic states, spin-polarised ones included (a lighter one in HSE06). Each gas is the lowest of a few shapes, in each functional's own lowest spin, which needn't be the measured ground state.", "starting_surface": "Ga₁₂In₁₂Zn₁₂H₁₄O₅₅, over 116.4 Å². The slab was cut from a glass that the learned potential PET-MAD-S 1.6 quenched from the melt, and that r²SCAN+rVV10 relaxed to zero stress. Its lower part is held, and carries three split water molecules. That potential placed the water, and annealed the slab, and r²SCAN+rVV10 then chose among several forms. This is one patch of 1.2 nm² of one glass, whose sites differ from each other and from other patches'. All that, and any count in its name, describes the surface as it was first made. A further search with nothing added, on learned potentials and then in DFT, found a rearranged form, which is the start here. Its energy against the first, in eV a cell, is -0.44 in r²SCAN+rVV10, -0.20 in RPBE and -0.43 in rev-vdW-DF2. Back bonds broken: 3 Ga–O, 2 In–O and 1 Zn–O. New ones: 2 In–O, 1 Ga–O and 1 Zn–O. A real surface needn't have this form.", "search": "Basin hopping with short anneals, on the learned potentials PET-MAD-XS and PET-MAD-S (1.6), which have no spin, tried 6,696 structures, with the added atoms on the surface, in its bonds and beneath it. From the lowest, 200 more were tried on another learned potential. The lowest from a search that began on the surface as it was first made was a start and a candidate too. The lowest structures with other added elements were also tried here, first on a learned potential. The surface's own atoms could move, but none was added or lost beyond the exchange, which fixes only the net composition. A structure didn't count if a molecule had come off (but for a hydride that hydrogen bonds hold), if two like added atoms had bonded, if one lay among the held atoms, or if it stood over 6 Å above the starting top. DFT calculated 21 of them and relaxed 16, with PET-MAD-S choosing the optimiser's steps. The lowest in this cell needn't be the real surface's form, nor one that it can reach.", "known_errors": "This surface's values haven't been checked against measurements. On elemental metals, r²SCAN+rVV10 overbound 14 measured adatoms by a mean 12% of their bonds (0.41 eV), and RPBE erred by 5%. Against nine measured enthalpies of reactions among main-group gases, the bare electronic energies were off by a mean 2% (0.16 eV) in r²SCAN+rVV10, 8% in RPBE, 5% in rev-vdW-DF2 and 2% in HSE06. Against four of tungsten's fluorides, which also lack spin–orbit coupling, r²SCAN+rVV10 overbound by a mean 7% (0.9 eV). Removal energies haven't been checked against measurements, and aren't etch rates. They can jump by several eV between coverages, with how well the hole heals. Of about 1,600 whose remaining atoms another calculation also reached, a fifth were over 10% lower with the rest in its lowest known form. RPBE's removal energies can be far below the others'. In one test each on Si, TiN and HfO₂, relaxing the slabs in RPBE at its own volume raised them by 1, 5 and 19% (up to 0.65 eV), which closed under a fifth of that difference. A second search, twice as hard and from another seed, ended over 0.05 eV a cell above or below the first in 3 of 78 plain overlayers, and in 33 of 76 rebuilt layers. Those 33 differed by a median 3% of the mean reaction energy (0.04 eV), and four by over 10%. On the same structures and one k-point, VASP differed from our DFT code by a mean 0.7% in both 173 reaction energies (0.01 eV) and 100 removal energies (0.03 eV). Lower structures can still have been missed. A rebuilt layer's shift of levels depends on the structure that its search ended in, which all the methods share. In 76 such layers a second search moved it by a mean 22% (0.24 eV) in r²SCAN+rVV10, and by up to 2 eV, with a change of sign. It moved 78 plain overlayers' shifts by a mean 4%, and seven of those by 0.05 to 0.5 eV.", "lowest_structure_in_r²SCAN+rVV10": "Back bonds broken in the cell, besides those of the atoms that were exchanged: 4. Added atoms that lie beneath a neighbour: 0. New bonds among the surface's own atoms: 2 Ga–O, 2 In–O and 1 Zn–O. These changes count from the rearranged start. Of the back bonds of the surface as it was first made it breaks fewer (none), so some may only undo that rearrangement.", "reaction_energies_eV (negative is downhill)": [{"reaction": "OH(surface) + HCl(g) → Cl(surface) + H₂O(g)", "mean_from_the_starting_surface": {"r²SCAN+rVV10": -0.52, "RPBE": -0.45, "rev-vdW-DF2": -0.48, "HSE06": -0.52}, "methods_on_its_sign": "they agree", "mean_from_4_to_6_in_the_cell": {"r²SCAN+rVV10": -0.25, "RPBE": -0.07, "rev-vdW-DF2": -0.22, "HSE06": -0.16}}, {"reaction": "OH(surface) + 1/2 Cl₂(g) → Cl(surface) + 1/2 O₂(g) + 1/2 H₂(g)", "mean_from_the_starting_surface": {"r²SCAN+rVV10": 1.0, "RPBE": 1.0, "rev-vdW-DF2": 1.08, "HSE06": 1.12}, "methods_on_its_sign": "they agree"}], "taking_off_an_atom": {"about": "The energy to take one atom of the surface into the gas, alone or with ligands from within 5 Å. PET-MAD-S ranked up to 12 unlike atoms that have enough within that reach, mostly with only their own and the nearest others, and DFT relaxed what the easiest of those left behind. That had no further search, so each value is an upper bound on its reaction's energy in this cell. A lone atom was taken from a modified site. Bonds and moves are net changes, since a like atom can drop into the hole. Only these products were tried.", "from_this_surface": [{"leaves_as": "InCl₃(g)", "its_unpaired_electrons_in_r²SCAN+rVV10": 0, "energy_eV": {"r²SCAN+rVV10": 6.12, "RPBE": 3.47, "rev-vdW-DF2": 5.25, "HSE06": 4.87}, "methods_on_the_sign": "they agree", "bonds_cut": {"In–O": 3, "Ga–Cl": 1, "Zn–Cl": 2}, "net_bonds_gained_by_the_rest": {"Zn–O": 1, "In–O": -1}, "its_ligands": "It had 2 of its 3 ligands, and took 1 from other atoms.", "atoms_tried": 1, "largest_move_of_the_rest_Å": 0.82}, {"leaves_as": "GaCl₃(g)", "its_unpaired_electrons_in_r²SCAN+rVV10": 0, "energy_eV": {"r²SCAN+rVV10": 4.81, "RPBE": 3.12, "rev-vdW-DF2": 4.25, "HSE06": 4.13}, "methods_on_the_sign": "they agree", "bonds_cut": {"Ga–O": 3, "Zn–Cl": 2, "Ga–Cl": 1}, "net_bonds_gained_by_the_rest": {"Ga–O": 1, "Zn–Cl": 1, "Zn–O": 1}, "its_ligands": "It had 1 of its 3 ligands, and took 2 from other atoms.", "atoms_tried": 3, "largest_move_of_the_rest_Å": 1.84}, {"leaves_as": "ZnCl₂(g)", "its_unpaired_electrons_in_r²SCAN+rVV10": 0, "energy_eV": {"r²SCAN+rVV10": 3.93, "RPBE": 1.44, "rev-vdW-DF2": 3.19, "HSE06": 2.76}, "methods_on_the_sign": "they agree", "bonds_cut": {"Zn–O": 3, "In–Cl": 1, "Zn–Cl": 1}, "net_bonds_gained_by_the_rest": {"Zn–Cl": 1, "In–O": -1}, "its_ligands": "It had 1 of its 2 ligands, and took 1 from other atoms.", "atoms_tried": 4, "largest_move_of_the_rest_Å": 1.42}]}, "the_modified_layer": {"about": "All in r²SCAN+rVV10, as means over each group. For the surface's own atoms, two numbers are the values before and after the modification. Bonds are judged by distance. A back bond joins two of the starting surface's atoms, other than H and terminal groups, and counts as broken once it's 25% longer or another atom has gone into it. ICOHP (more negative for a stronger covalent bond, and not a bond energy) and the bond order ICOBI come from our DFT code's own, still provisional projection, and compare only between bonds of the same elements. Bader's charges are left out where their basins are in doubt. Löwdin's depend on the projection, and show only trends.", "added_atoms": [{"atoms": "2 Cl, bonded to 1 Ga", "height_over_those_Å": 1.42, "Bader_charge_e": -0.59, "Löwdin_charge_e": -0.24, "Cl–Ga": {"length_Å": 2.126, "ICOHP_eV": -7.46, "ICOBI": 0.94}}, {"atoms": "2 Cl, bonded to 2 Zn", "height_over_those_Å": 1.65, "Bader_charge_e": -0.6, "Löwdin_charge_e": -0.51, "Cl–Zn": {"length_Å": 2.299, "range_Å": [2.26, 2.34], "ICOHP_eV": -1.78, "ICOBI": 0.26}}, {"atoms": "1 Cl, bonded to 1 Ga and 1 In", "height_over_those_Å": 1.27, "Bader_charge_e": -0.58, "Löwdin_charge_e": -0.14, "Cl–In": {"length_Å": 2.619, "ICOHP_eV": -3.02, "ICOBI": 0.4}, "Cl–Ga": {"length_Å": 2.207, "ICOHP_eV": -6.0, "ICOBI": 0.73}}, {"atoms": "1 Cl, bonded to 1 In", "height_over_those_Å": 1.5, "Bader_charge_e": -0.62, "Löwdin_charge_e": -0.37, "Cl–In": {"length_Å": 2.382, "ICOHP_eV": -5.47, "ICOBI": 0.74}}], "lowest_and_highest_added_atom_over_the_starting_top_Å": [-1.81, -0.2], "mean_distance_to_the_nearest_like_added_atom_Å": {"Cl": 3.51}, "the_surface's_atoms": [{"atoms": "3 Ga, bonded to 1 Cl of the added atoms", "rise_Å": 0.11, "Bader_charge_e": [1.93, 1.86], "change_of_Löwdin_charge_e": -0.15, "back_bonds_an_atom": {"before": 3.7, "kept": 3.0, "lost_in_the_exchange": 0.7}, "kept_back_bonds": {"to": "O", "length_Å": [1.861, 1.856], "ICOHP_eV": [-6.02, -5.93], "ICOBI": [0.635, 0.63]}}, {"atoms": "1 In, bonded to 2 Cl of the added atoms", "rise_Å": 0.41, "Bader_charge_e": [1.98, 1.89], "change_of_Löwdin_charge_e": -0.17, "back_bonds_an_atom": {"before": 6.0, "kept": 3.0, "broken": 1.0, "lost_in_the_exchange": 2.0}, "kept_back_bonds": {"to": "O", "length_Å": [2.204, 2.122], "ICOHP_eV": [-3.32, -3.74], "ICOBI": [0.394, 0.443]}}, {"atoms": "4 Zn, bonded to 1 Cl of the added atoms", "rise_Å": -0.09, "Bader_charge_e": [1.34, 1.28], "change_of_Löwdin_charge_e": -0.04, "back_bonds_an_atom": {"before": 4.2, "kept": 2.8, "broken": 0.2, "lost_in_the_exchange": 1.2, "new": {"O": 0.2}}, "kept_back_bonds": {"to": "O", "length_Å": [2.009, 1.964], "ICOHP_eV": [-1.6, -1.76], "ICOBI": [0.207, 0.23]}}], "broken_back_bonds_in_the_cell": 4}, "levels_eV": {"about": "The edges are the highest filled and lowest empty levels on the mesh, from the vacuum over the top face. The whole slab's are often states of its untreated back, so the upper half's take only levels with a third or more of their weight above about the starting slab's middle, and can jump by 1 eV or more as a level crosses that share. They are a thin slab's, which may be surface states, and aren't the bulk's ionisation energy or electron affinity.", "edges": {"r²SCAN+rVV10": {"before": {"whole_slab": [-6.23, -4.21], "upper_half": [-6.33, -4.21]}, "after": {"whole_slab": [-7.45, -5.21], "upper_half": [-7.45, -5.21]}}, "HSE06": {"before": {"whole_slab": [-6.98, -3.91], "upper_half": [-7.24, -3.91]}, "after": {"whole_slab": [-8.23, -4.91], "upper_half": [-8.23, -4.91]}}}, "rise_of_the_vacuum_level_over_the_held_atoms'_potential": {"r²SCAN+rVV10": 1.04, "RPBE": 1.04, "rev-vdW-DF2": 1.0, "HSE06": 1.04}}, "other_structures": {"others_that_r²SCAN+rVV10_relaxed_to_within_0.01_to_0.2_eV_a_cell": 5, "some_with_other_sites_or_bonds (which needn't be the next lowest)": [{"r²SCAN+rVV10_energy_above_this_one_eV_a_cell": 0.21, "added_atoms": "2 Cl bonded to 1 Ga and 1 In; 2 Cl bonded to 2 Zn; 1 Cl bonded to 1 Ga; 1 Cl bonded to 1 In and 1 Zn. Broken bonds of the surface's own: 0."}]}, "structure": {"about": "Relaxed in r²SCAN+rVV10, in Cartesian Å, and without its 61 deepest atoms.", "cell": [[10.829, 0.0, 0.0], [0.318, 10.751, 0.0], [0.0, 0.0, 32.0]], "added": ["Cl 9.46 10.00 13.76", "Cl 1.35 0.80 13.68", "Cl 6.70 5.72 13.48", "Cl 5.90 9.77 13.25", "Cl 3.84 3.43 12.73", "Cl 2.94 8.57 12.15"], "others": ["H 0.40 4.54 14.00", "O 0.79 4.39 13.13", "O 10.17 6.68 12.88", "Ga 8.39 6.37 12.37", "Zn 10.18 8.43 12.22", "In 1.40 2.65 12.17", "Zn 9.24 0.38 11.81", "Ga 10.96 5.39 11.66", "Ga 7.04 9.29 11.52", "O 9.78 2.16 11.47", "O 8.27 7.91 11.36", "O 9.09 5.00 11.31", "H 1.65 7.26 11.13", "Zn 1.85 10.26 11.04", "O 6.64 2.92 10.98", "Ga 8.42 3.35 10.97", "O 10.78 9.64 10.86", "O 7.94 10.74 10.83", "Ga 4.80 3.29 10.75", "O 1.10 6.65 10.62", "O 1.62 1.34 10.58", "O 1.00 4.07 10.52", "O 6.01 8.58 10.15", "Zn 4.12 8.61 10.13", "O 4.46 1.69 9.89", "O 4.26 4.61 9.63", "In 6.56 1.27 9.57", "In 10.77 2.18 9.46", "O 3.03 10.12 9.35", "In 2.30 5.42 9.27", "O 7.17 5.72 9.20", "O 8.92 3.26 9.16"]}, "run_times": ["r²SCAN+rVV10 relaxation of the starting surface in our DFT code, with other functionals' single points, 2 runs (105 atoms): 732 to 1,729 s each on 16 vCPUs (AMD EPYC, Intel Xeon).", "r²SCAN+rVV10 relaxations of a gas in our DFT code, with other functionals' single points, 8 runs (2 to 4 atoms): 29 to 800 s each on 8 vCPUs (AMD EPYC, Intel Xeon).", "r²SCAN+rVV10 relaxations with the treatment undone, in our DFT code (105 atoms): 727 s on 16 vCPUs (AMD EPYC).", "HSE06 single points in our DFT code, from r²SCAN+rVV10's states, 2 runs (96 to 105 atoms): 1,409 to 4,221 s each on 32 vCPUs (AMD EPYC 9755).", "basin hopping on the learned potentials PET-MAD-XS and PET-MAD-S (1.6), 2 runs (99 atoms): 1,903 to 1,946 s each on 16 vCPUs (AMD EPYC).", "random changes to structures, with no calculation: 9 s on 4 vCPUs (AMD EPYC).", "relaxations with a learned potential, and not DFT, 2 runs (99 atoms): 2 to 22 s each on one shared H100.", "r²SCAN+rVV10 relaxations of a coverage's candidates in our DFT code, with other functionals' single points (99 atoms): 5,296 s on 16 vCPUs (Intel Xeon).", "r²SCAN+rVV10 relaxations of the surfaces that products leave behind, in our DFT code, with other functionals' single points (95 atoms): 4,503 s on 16 vCPUs (Intel Xeon)."]}